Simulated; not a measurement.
{"formula": "Ti2AlN", "space_group": "P6_3/mmc", "property": "dilute substitutional solute", "of": {"solute": "C", "on_the_site_of": "N"}, "method": {"name": "r²SCAN supercell, relaxed in a fixed cell and corrected for its strain", "program": "dft", "known_error": "In pure non-magnetic metals, plain r²SCAN missed 22 measured heats of solution by 0.13 eV on average and up to 0.5, 32 changes of volume by 0.6 Å³ and up to 3.8, with transition metals' the worst, and 18 bindings with a vacancy by 0.07 eV and up to 0.2, and all three heats at saturation were 0.3 to 0.7 eV too high; no compound was checked."}, "notes": ["One atom of C took the place of one of N in a supercell of 96 atoms that repeats every 10.3 Å, and the atoms were relaxed in the fixed cell.", "No site between the atoms was calculated. Each relaxation kept its starting symmetry, so a lower form with less would have been missed. Zero-point motion and the entropy of vibrations are left out.", "Only the kinds of vacancy beside the solute were calculated, and the host's commonest may be another."], "structure": {"cell": {"a": 2.976, "c": 13.622}, "sites": [["Ti", "4f", "1/3", "2/3", 0.5856], ["Al", "2c", "1/3", "2/3", 0.25], ["N", "2a", 0, 0, 0]], "relaxed_in": "r²SCAN", "starting_structure": "a calculated one from the Materials Project"}, "values": {"replaces": "N", "heat_of_solution_from_its_element_eV": -2.14, "chemical_potential_of_the_replaced_atom_for_that_heat_from_its_element_eV": -3.98, "heat_of_solution_at_saturation_eV": -0.14, "change_of_volume_Å3_per_solute_atom": 2.4, "strongest_binding_with_a_neighbouring_vacancy_that_is_not_rare_at_that_chemical_potential_eV": -0.08, "that_vacancy_is_of": "N"}, "ground_state": {"method": "r²SCAN", "program": "dft", "energy_above_hull_meV_per_atom": 0, "magnetic_order": "none"}, "notes_on_the_results": {"notes": ["Its heat of solution on N is −2.14 eV, counted from graphite (space group P6_3/mmc), so dissolving it gives off heat. That is for the growth of the host that favours the solute most, with a chemical potential, counted from the element at 0 K, of −3.98 eV for N, in equilibrium with solid Ti₃AlN (structure by analogy) and solid TiAl from the Materials Project. At saturation the heat on N is −0.14 eV, with chemical potentials, counted from the elements at 0 K, of −1.47 eV for C and −3.46 eV for N, in equilibrium with solid Ti₂AlC from the Materials Project. With little or no cost even then, it may dissolve far beyond the dilute limit, or form a compound that isn't listed. The other elements' sites weren't calculated, and may be cheaper.", "Relaxing moves the nearest atoms: 6 Ti by 0.01 Å outwards on average. By the cell's stress and the host's bulk modulus, each atom of C would swell the crystal by 2.4 Å³, or 18% of a mean atom's volume. No moment was put on the solute.", "Its binding energy with a vacancy of N at 2.98 Å is −0.08 eV, so they repel. There the C, which is on N, moves 0.01 Å towards the empty site. With other neighbours it is −0.51 eV for Ti at 2.08 Å. Each is counted from the solute and the vacancy in cells of their own, with every cell corrected for its strain. A lone vacancy takes 1.09 eV on N and 3.35 eV on Ti, in the growth for which the heat of solution is given. A kind that takes over 0.3 eV more than the cheapest is rare, and its binding doesn't count."]}, "run_times": {"this_property": ["Choice of a supercell: 2 s on 16 vCPUs (Intel Xeon).", "r²SCAN single point, 3 runs (8 atoms, 2,160 k-points): 15 to 16 s each on 4 vCPUs, summing to 46 s.", "r²SCAN single point, 10 runs: from 60 s (96 atoms, 18 k-points, spin-polarised) to 7.3 min (95 atoms, 180 k-points) on 16 vCPUs (AMD EPYC), summing to 33 min.", "r²SCAN relaxation in a fixed cell, 10 runs (18 k-points): from 37 s (96 atoms, 3 steps) to 1.8 min (96 atoms, 4 steps) on 16 vCPUs, summing to 13 min.", "Together these used 12 vCPU-hours.", "Its runs, timed or not, include those on the perfect crystal, but not any shared ones behind its elements' energies and its competing phases."]}}